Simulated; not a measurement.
{"formula": "La2O2Te", "space_group": "I4/mmm", "property": "the gap in a hybrid made for molecules, with unscreened exchange at long range", "method": {"name": "a long-range corrected hybrid, starting from the crystal as relaxed in r²SCAN", "program": "dft", "settings": {"hybrid": "LC-wPBE"}, "run_in": "LC-ωPBE", "as_run": ["The DFT code calculated the crystal as relaxed in r²SCAN, with no atom moved, in LC-ωPBE, which has no exact exchange at short range and 100% at long range, on PBE."], "in_general": "CAM-B3LYP (Yanai et al., 2004) and LC-ωPBE (Vydrov and Scuseria, 2006) lack a crystal's screening. Spin–orbit coupling and zero-point motion are left out. Allowing for those, in our tests CAM-B3LYP's gaps were 1 to 3 eV too wide in semiconductors and main-group oxides, and LC-ωPBE's 4 to 5, reaching 5 and 7 with partly filled d shells. CAM-B3LYP was within about 1 eV in alkali halides and alkaline-earth fluorides. The DFT code gives the levels and the moments. Our own scripts find the band edges, taking levels between the k-mesh's points from a like hybrid of shorter range.", "caveats": ["Spin–orbit coupling, which is left out, may narrow this gap. In our tests on 257 tellurides, pooled over methods from PBE and r²SCAN to hybrids and G₀W₀, it took 0.2 eV off the gap in the median, and up to 0.6."]}, "notes": ["The DFT code calculated the crystal as relaxed in r²SCAN, with no atom moved, in LC-ωPBE, which has no exact exchange at short range and 100% at long range, on PBE."], "values": {"band_gap_by_LC-ωPBE_in_eV": 7.27}, "structure": {"cell": {"a": 4.131, "c": 13.159}, "sites": [["La", "4e", 0, 0, 0.3409], ["O", "4d", 0, 0.5, 0.25], ["Te", "2a", 0, 0, 0]], "relaxed_in": "r²SCAN", "starting_structure": "a measured one from the Crystallography Open Database"}, "notes_on_the_results": {"notes": ["Band gap (LC-ωPBE): 7.27 eV, indirect, from a point near k = (0.3, 0, 0) to the zone-boundary point k = (0.5, 0.5, 0). The least direct gap is 7.63 eV, at the zone-boundary point k = (0, 0, 1). Spin–orbit coupling, which is left out, may narrow this gap. In our tests on 257 tellurides, pooled over methods from PBE and r²SCAN to hybrids and G₀W₀, it took 0.2 eV off the gap in the median, and up to 0.6. r²SCAN's own gap is 2.46 eV, from a point near k = (0.3, 0, 0) to the zone-boundary point k = (0, 0, 1), and its least direct gap is 2.58 eV. Here k is in the reciprocal axes of the conventional cell."]}, "run_times": {"this_calculation": ["LC-ωPBE single point (5 atoms, 147 k-points): 32 s on 16 vCPUs (Intel Xeon).", "The DFT code, double-range-separated hybrid single point with band energies (5 atoms, 147 k-points, bands at 6 k-points): 56 s on 16 vCPUs (Intel Xeon).", "Together these used 23 vCPU-minutes."]}}